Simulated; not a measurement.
{"material": "amorphous SiO₂/largely crystalline HfO₂ with an oxide layer of 50% In and 50% Zr", "family": "dipole layers between amorphous silica and largely crystalline hafnia", "design": {"dopant": "Zr", "codopant": "In", "share": 50}, "added_cations_1e14_per_cm2": {"In": 3.63, "Zr": 3.63}, "method": "Learned potentials made this structure. NEP89 quenched the two films, and PET-MAD relaxed them, and then, with every mass set to 25 u, melted the middle of the stack at 5000 K, held it at 3200 K for 4.5 ps, cooled it to 1400 K in 9 ps and then to 100 K, and relaxed it. r²SCAN at 500 eV (PAW, Γ point, dipole correction) then relaxed it for up to 12 steps, towards 0.12 eV/Å. Atoms tagged 0 stayed where the potentials put them, and those tagged 2 moved as one body. The undoped stacks' and crystalline oxides' values were calculated beforehand in the DFT code, with the same PAW files. A threshold shift is the vacuum step of a blank, which is the same stack with a layer of HfO₂, less this stack's.", "check_against_measurements": "This method missed its check: for six elements, differences between mean shifts were 0.32 V off, where 0.25 was allowed and predicting no change gives 0.44. That supports a large change's direction, and not its size. The other quantities are unchecked. No measured shift was compared for In. No measured shift was compared for Zr.", "limits": "There is no silicon channel, gate metal or fixed charge, and the layer was put at the interface by hand. The potentials have no explicit long-range electrostatics. PET-MAD's energies favour large dipoles more than r²SCAN's do, so it probably exaggerates differences between layers. The slab's free faces can set its gap. The melt's height is fixed by an assumed volume for each oxide, which the added thickness mostly repeats.", "note": "This is one small glass. Its step scatters from glass to glass by 0.6 to 1.2 V, depending on the layer, so only the mean of many is a prediction. A state's shares are as the DFT code divides it among the atoms, and another division would give other shares.", "zero_of_the_shifts": "The blank only adds HfO₂ to HfO₂, which should shift nothing, yet its vacuum step lies 0.26 ± 0.05 V from that of the stack with no layer, for an unknown cause. So the zero of these shifts is unsure by about that much, and those from the blank were mostly more negative than the measured ones. This layer's mean shift is negative from the blank and positive from the stack with no layer, so the calculation doesn't show which way it moves a threshold.", "threshold_shift_of_all_cells_V": {"mean": -0.121, "standard_error": 0.066, "cells": 128, "mean_from_the_stack_with_no_layer": 0.144}, "r2SCAN": {"vacuum_step_hafnia_less_silica_eV": -0.447, "slab_gap_eV": 2.906, "highest_filled_state_shares": {"Si": 0.0, "O": 0.95, "Hf": 0.05, "In": 0.0, "Zr": 0.0}, "lowest_empty_state_shares": {"Si": 0.04, "O": 0.55, "Hf": 0.02, "In": 0.33, "Zr": 0.05}, "threshold_shift_V": -1.18, "largest_force_left_eV_per_angstrom": 0.112, "dopants": {"In": {"effective_coordination_number": 4.94, "oxygen_bond_angstrom": 2.16, "share_of_its_oxygens_on_Si": 0.53, "share_of_its_oxygens_on_Hf": 0.53}, "Zr": {"effective_coordination_number": 5.26, "oxygen_bond_angstrom": 2.088, "share_of_its_oxygens_on_Si": 0.36, "share_of_its_oxygens_on_Hf": 0.64}}, "Si_O_Si_bridges": 41, "oxygens_on_one_Si": 14, "O_O_bonds": 0}, "structure_from_the_learned_potentials": {"cell_angstrom": [10.5, 10.5, 29.0], "elements": "Si Si O O Si O O Si O Si Si Si O O O O Si Si O O O O Si O O O O O Si O Si O O O O O Si O Si O Si O O O O O O O O O Si O Si Si Si Si O Si O O O O O Si Si O O O O O O Si O O O O O O Hf O O O O O Hf O O Hf O Hf O O Hf O O O Hf Hf O Hf Hf O O Hf O O O O Hf Hf O Hf Hf Hf O O O O Hf O O O O O O O Hf O Hf Hf O O Hf O O O O Hf Hf Hf O Hf O O O In O In O Zr In O O Zr O In O O O O Zr Zr O O O O", "tags": "1001111011100101110100101010010110101001110001111110100011100001001110101122122121122222211111211212222112122221212111122211111121222121212111221111111111111111111111", "positions_angstrom": [[1.482, 4.427, 15.309], [10.06, 7.42, 6.22], [2.42, 7.739, 7.359], [3.461, 7.983, 9.669], [6.257, 7.748, 15.365], [0.72, 3.57, 9.371], [6.12, 5.677, 10.057], [6.4, 3.985, 6.767], [5.137, 10.097, 10.15], [1.167, 2.708, 12.794], [6.58, 2.26, 11.429], [7.18, 6.887, 5.914], [9.618, 8.591, 7.272], [10.21, 2.367, 12.12], [2.889, 2.609, 8.283], [0.676, 9.539, 9.827], [1.193, 4.457, 10.641], [7.342, 4.729, 9.527], [6.654, 5.325, 5.824], [10.44, 4.964, 11.538], [2.307, 5.9, 5.563], [6.117, 7.909, 5.183], [4.906, 5.161, 11.016], [0.992, 3.598, 6.757], [4.088, 4.236, 9.948], [8.722, 7.001, 5.354], [9.781, 7.573, 11.124], [6.251, 1.048, 8.331], [8.091, 9.01, 7.637], [5.405, 4.316, 12.31], [3.432, 8.661, 8.209], [1.803, 8.074, 11.711], [0.795, 3.897, 13.91], [0.709, 1.144, 8.204], [7.181, 3.365, 10.419], [4.889, 4.062, 7.336], [9.247, 6.051, 11.295], [2.571, 5.163, 8.037], [4.986, 8.916, 5.808], [1.864, 5.884, 10.298], [1.658, 0.179, 9.213], [7.923, 7.731, 15.501], [0.806, 8.001, 5.316], [0.138, 6.085, 6.981], [6.625, 2.439, 6.186], [7.975, 2.676, 17.992], [7.352, 0.837, 10.876], [8.326, 5.697, 12.576], [7.337, 2.298, 12.881], [8.649, 5.6, 9.852], [2.771, 7.106, 10.83], [2.778, 10.134, 8.202], [0.385, 8.765, 11.247], [1.266, 2.675, 8.092], [3.678, 4.028, 8.403], [6.469, 0.862, 6.706], [4.004, 6.385, 11.618], [4.106, 0.489, 11.096], [5.01, 1.86, 11.319], [7.447, 4.266, 7.966], [7.717, 10.283, 6.65], [4.834, 8.659, 7.415], [3.55, 8.438, 5.122], [6.592, 0.069, 9.601], [1.484, 5.181, 6.811], [7.299, 7.582, 7.4], [2.045, 3.51, 11.677], [7.672, 9.452, 9.146], [1.827, 1.426, 13.462], [5.354, 0.035, 5.781], [2.623, 0.772, 10.424], [2.321, 7.546, 5.744], [7.841, 9.529, 17.846], [7.816, 0.967, 16.273], [3.56, 4.342, 23.827], [6.005, 7.836, 23.875], [7.647, 1.072, 20.099], [6.325, 6.085, 22.063], [7.442, 0.837, 22.343], [10.365, 8.129, 16.546], [3.604, 6.081, 21.866], [2.589, 1.071, 16.18], [2.347, 7.935, 20.295], [8.858, 9.584, 21.866], [7.442, 4.336, 22.349], [8.812, 7.837, 23.824], [3.558, 0.837, 23.818], [2.193, 7.834, 22.344], [6.0, 0.832, 23.868], [0.829, 4.328, 18.582], [5.179, 2.203, 18.529], [2.648, 2.777, 18.059], [8.964, 9.604, 16.18], [3.559, 6.588, 17.303], [8.806, 0.839, 23.819], [5.49, 10.003, 19.191], [1.925, 7.736, 16.682], [10.106, 6.084, 23.452], [10.083, 4.378, 20.122], [2.193, 4.336, 22.349], [4.858, 9.582, 23.446], [6.324, 2.587, 22.06], [1.078, 9.585, 22.065], [4.235, 2.251, 16.578], [4.623, 1.632, 14.519], [6.004, 4.332, 23.878], [7.044, 6.18, 18.27], [8.852, 2.59, 21.866], [4.855, 6.083, 23.454], [2.19, 0.836, 22.347], [3.603, 2.592, 21.868], [8.554, 5.821, 19.687], [7.445, 7.834, 22.348], [3.793, 2.883, 19.734], [1.074, 6.084, 22.057], [10.384, 0.491, 16.735], [5.76, 7.864, 16.918], [7.789, 7.672, 20.214], [8.869, 2.664, 19.814], [8.81, 4.342, 23.824], [3.606, 9.582, 21.862], [1.073, 2.585, 22.057], [2.713, 0.887, 19.91], [4.728, 7.623, 19.524], [2.322, 4.334, 20.185], [0.053, 2.224, 18.66], [1.549, 0.892, 17.864], [2.484, 8.895, 15.2], [10.105, 9.584, 23.454], [3.207, 6.225, 19.562], [0.755, 7.832, 23.874], [0.749, 0.836, 23.876], [4.855, 2.585, 23.453], [1.505, 6.192, 18.454], [0.753, 4.332, 23.874], [7.527, 4.233, 20.24], [3.562, 7.835, 23.817], [3.589, 9.445, 19.721], [10.104, 2.585, 23.451], [6.526, 8.244, 18.789], [4.57, 4.73, 19.0], [6.769, 0.908, 18.185], [6.329, 9.583, 22.055], [8.852, 6.087, 21.866], [5.34, 0.584, 16.704], [9.366, 6.251, 16.092], [9.587, 5.39, 17.958], [8.97, 3.898, 13.387], [0.698, 3.621, 16.514], [5.359, 5.665, 17.273], [6.324, 0.419, 14.808], [3.053, 4.032, 15.248], [9.43, 1.967, 14.45], [9.294, 2.486, 16.408], [2.283, 9.44, 18.051], [4.886, 4.444, 14.246], [1.12, 6.002, 15.54], [5.699, 6.228, 15.074], [3.876, 10.249, 12.497], [5.677, 8.964, 14.501], [9.032, 0.774, 12.829], [3.074, 0.114, 14.298], [8.738, 4.36, 15.417], [5.456, 3.871, 16.196], [8.271, 10.078, 14.222], [10.326, 9.877, 12.26]]}, "structure_after_r2SCAN": {"cell_angstrom": [10.5, 10.5, 29.0], "elements": "Si Si O O Si O O Si O Si Si Si O O O O Si Si O O O O Si O O O O O Si O Si O O O O O Si O Si O Si O O O O O O O O O Si O Si Si Si Si O Si O O O O O Si Si O O O O O O Si O O O O O O Hf O O O O O Hf O O Hf O Hf O O Hf O O O Hf Hf O Hf Hf O O Hf O O O O Hf Hf O Hf Hf Hf O O O O Hf O O O O O O O Hf O Hf Hf O O Hf O O O O Hf Hf Hf O Hf O O O In O In O Zr In O O Zr O In O O O O Zr Zr O O O O", "tags": "1001111011100101110100101010010110101001110001111110100011100001001110101122122121122222211111211212222112122221212111122211111121222121212111221111111111111111111111", "positions_angstrom": [[1.212, 4.59, 15.216], [10.06, 7.42, 6.22], [2.42, 7.739, 7.359], [3.45, 8.001, 9.669], [5.926, 7.928, 15.245], [0.696, 3.596, 9.335], [6.059, 5.707, 9.997], [6.4, 3.985, 6.767], [5.106, 10.116, 10.165], [0.98, 2.79, 12.735], [6.52, 2.309, 11.38], [7.18, 6.887, 5.914], [9.618, 8.591, 7.272], [10.035, 2.468, 12.024], [2.889, 2.609, 8.283], [0.655, 9.56, 9.822], [1.132, 4.514, 10.598], [7.313, 4.78, 9.512], [6.654, 5.325, 5.824], [10.368, 5.043, 11.444], [2.307, 5.9, 5.563], [6.117, 7.909, 5.183], [4.87, 5.2, 10.993], [0.992, 3.598, 6.757], [4.056, 4.252, 9.945], [8.722, 7.001, 5.354], [9.736, 7.65, 11.098], [6.251, 1.048, 8.331], [8.091, 9.01, 7.637], [5.375, 4.364, 12.281], [3.432, 8.661, 8.209], [1.768, 8.106, 11.704], [0.586, 3.998, 13.814], [0.709, 1.144, 8.204], [7.196, 3.437, 10.444], [4.889, 4.062, 7.336], [9.189, 6.137, 11.244], [2.571, 5.163, 8.037], [4.986, 8.916, 5.808], [1.836, 5.924, 10.254], [1.645, 0.18, 9.201], [7.589, 7.86, 15.409], [0.806, 8.001, 5.316], [0.138, 6.085, 6.981], [6.625, 2.439, 6.186], [7.607, 2.841, 17.865], [7.312, 0.891, 10.843], [8.256, 5.785, 12.51], [7.162, 2.298, 12.88], [8.585, 5.71, 9.795], [2.73, 7.136, 10.823], [2.778, 10.134, 8.202], [0.353, 8.816, 11.256], [1.266, 2.675, 8.092], [3.678, 4.028, 8.403], [6.469, 0.862, 6.706], [3.957, 6.407, 11.608], [4.067, 0.556, 11.068], [4.96, 1.939, 11.187], [7.447, 4.266, 7.966], [7.717, 10.283, 6.65], [4.834, 8.659, 7.415], [3.55, 8.438, 5.122], [6.564, 0.072, 9.606], [1.484, 5.181, 6.811], [7.299, 7.582, 7.4], [1.937, 3.561, 11.658], [7.645, 9.455, 9.141], [1.601, 1.482, 13.393], [5.354, 0.035, 5.781], [2.587, 0.803, 10.395], [2.321, 7.546, 5.744], [7.471, 9.705, 17.736], [7.528, 1.136, 16.142], [3.14, 4.539, 23.696], [5.585, 8.033, 23.743], [7.253, 1.267, 19.972], [5.905, 6.281, 21.931], [7.022, 1.034, 22.211], [10.037, 8.266, 16.422], [3.184, 6.278, 21.735], [2.317, 1.239, 16.091], [1.943, 8.13, 20.158], [8.439, 9.781, 21.734], [7.022, 4.532, 22.217], [8.393, 8.034, 23.692], [3.139, 1.034, 23.686], [1.774, 8.03, 22.213], [5.58, 1.029, 23.736], [0.458, 4.518, 18.468], [4.811, 2.369, 18.427], [2.295, 2.971, 17.954], [8.639, 9.736, 16.101], [3.191, 6.796, 17.205], [8.387, 1.036, 23.688], [5.092, 10.196, 19.032], [1.59, 7.92, 16.571], [9.687, 6.281, 23.32], [9.701, 4.56, 20.002], [1.774, 4.533, 22.217], [4.438, 9.779, 23.315], [5.904, 2.784, 21.929], [0.659, 9.782, 21.933], [3.914, 2.49, 16.496], [4.384, 1.991, 14.407], [5.584, 4.528, 23.747], [6.671, 6.378, 18.157], [8.432, 2.787, 21.735], [4.436, 6.28, 23.323], [1.77, 1.033, 22.216], [3.183, 2.789, 21.737], [8.172, 6.02, 19.558], [7.025, 8.031, 22.217], [3.426, 3.093, 19.617], [0.654, 6.281, 21.926], [10.074, 0.614, 16.651], [5.398, 8.037, 16.792], [7.387, 7.865, 20.091], [8.474, 2.864, 19.688], [8.391, 4.539, 23.693], [3.186, 9.779, 21.731], [0.653, 2.782, 21.926], [2.304, 1.071, 19.774], [4.344, 7.815, 19.425], [1.934, 4.528, 20.06], [-0.346, 2.428, 18.478], [1.221, 1.072, 17.747], [2.219, 9.061, 15.091], [9.686, 9.781, 23.322], [2.821, 6.423, 19.453], [0.335, 8.029, 23.743], [0.33, 1.033, 23.744], [4.436, 2.782, 23.322], [1.13, 6.376, 18.322], [0.334, 4.529, 23.743], [7.142, 4.43, 20.1], [3.143, 8.032, 23.685], [3.203, 9.634, 19.605], [9.684, 2.782, 23.32], [6.132, 8.438, 18.67], [4.191, 4.921, 18.882], [6.406, 1.081, 18.052], [5.91, 9.78, 21.923], [8.433, 6.284, 21.734], [5.031, 0.816, 16.509], [9.044, 6.372, 15.94], [9.205, 5.544, 17.824], [8.775, 3.948, 13.311], [0.398, 3.804, 16.402], [4.994, 5.875, 17.156], [6.098, 0.705, 14.624], [2.794, 4.22, 15.206], [9.286, 2.046, 14.389], [9.004, 2.627, 16.355], [1.938, 9.614, 17.91], [4.675, 4.486, 14.17], [0.809, 6.162, 15.383], [5.323, 6.419, 14.935], [3.829, 10.422, 12.509], [5.423, 9.223, 14.437], [8.958, 0.817, 12.808], [2.906, 0.257, 14.278], [8.442, 4.442, 15.301], [5.202, 4.072, 16.156], [8.061, 10.176, 14.132], [10.29, 9.923, 12.27]]}, "run_times": ["melt and quench of 2 cells with the learned potential PET-MAD, 64 runs (166 atoms): 2,356 to 4,833 s each on 4 vCPUs (AMD EPYC, Intel Xeon).", "r²SCAN relaxation, 128 runs (166 atoms): 92 to 1,070 s each on 16 vCPUs (AMD EPYC, Intel Xeon).", "HSE06 single point, 4 runs (166 atoms): 469 to 972 s each on 16 vCPUs (AMD EPYC, Intel Xeon)."]}